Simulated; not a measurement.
{"formula": "ZrSi", "space_group": "Pnma", "property": "relaxed structure and ground state", "method": {"name": "r²SCANh", "program": "dft", "in_general": "The crystal is relaxed with density functional theory in a plane-wave PAW code, using r²SCANh, a hybrid of r²SCAN with a tenth of exact exchange, with spin. DFT starts from a learned potential's guess (PET-MAD or PET-OMat) where that lies near the starting structure, and from the starting structure too where the guess goes far. A few collinear magnetic orders are tried wherever a moment survives, and the relaxation keeps the starting symmetry unless such an order lowers it. All this is at 0 K, for perfectly ordered crystals, without zero-point energy, spin–orbit coupling, a Hubbard U or long-range dispersion forces. Here r²SCAN relaxes each crystal first and searches its magnetic orders. r²SCANh then relaxes it again on a coarser k-mesh, and its energy is corrected to the usual mesh by the change that r²SCAN shows between the two. That leaves an error of about 2 meV per atom in an insulator, and up to 20 in a metal. Where both functionals give a crystal no moments and a gap of over 0.15 eV, and r²SCAN shows that the coarser mesh displaces its structure, that is corrected in the same way."}, "notes": ["r²SCANh began from r²SCAN's result, and ran on a coarser k-mesh. Its energy is corrected to the usual mesh by the change that r²SCAN shows between the two, which in a metal leaves it uncertain by 5 to 20 meV per atom."], "values": {"volume_Å3_per_atom": 17.57, "density_g_per_cm3": 5.64, "formation_energy_eV_per_atom": -1.015, "band_gap_eV": 0.0, "magnetic_order": "none"}, "structure": {"cell": {"a": 6.989, "b": 3.794, "c": 5.301}, "sites": [["Zr", "4c", 0.1766, 0.25, 0.1257], ["Si", "4c", 0.0423, 0.25, 0.6376]], "relaxed_in": "r²SCANh", "starting_structure": "a calculated one from the Materials Project", "before_relaxation": {"space_group": "Pnma", "cell": {"a": 7.007, "b": 3.793, "c": 5.317}, "sites": [["Zr", "4c", 0.1752, 0.25, 0.1246], ["Si", "4c", 0.0427, 0.25, 0.6369]]}}, "notes_on_the_results": {"notes": ["Relaxed ZrSi: space group Pnma, 8 atoms in the primitive cell, 17.57 Å³ per atom, 5.64 g/cm³", "Neighbours: Zr has 7 Si at 2.73 to 2.91 Å and 6 Zr (2 at 3.39 and 4 at 3.42 Å). Si has 2 Si at 2.47 Å (101° apart) and 7 Zr at 2.73 to 2.91 Å.", "Formation energy: −1.015 eV per atom, from ω-Zr (space group P6/mmm; r²SCANh puts this form 13 meV per atom lower than hcp Zr) and Si (space group Fd-3m).", "Magnetism: no moments. No lower state with moments came from a search in r²SCAN.", "r²SCAN had relaxed the crystal to 17.66 Å³ per atom.", "Band gap (r²SCANh): none, so it is a metal."]}, "run_times": {"this_calculation": ["r²SCAN single point, 7 runs (8 atoms): from 4 s (224 k-points, light settings) to 10 s (630 k-points) on 4 vCPUs (AMD EPYC), summing to 44 s.", "r²SCAN relaxation (8 atoms, 280 k-points, 5 steps): 5 s on 16 vCPUs (AMD EPYC).", "r²SCANh relaxation (8 atoms, 108 k-points, 4 steps): 2.1 min on 16 vCPUs (AMD EPYC).", "Together these used 37 vCPU-minutes."]}}